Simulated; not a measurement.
{"formula": "Zn2GaO2N", "space_group": "Cmc2_1", "property": "point defect", "of": {"defect": "O vacancy"}, "method": {"name": "r²SCAN supercell at one k-point, searched from several starting structures in PBEsol, corrected for its size, and set against HSE06's band edges", "program": "VASP 6.6.1, with our DFT code for the band edges and the permittivity, and pydefect 0.10.1 for the correction", "known_error": "Seven anion vacancies' levels were 0.6 eV from measured ones on average; formation energies were 0.5 eV off for Schottky and Frenkel pairs, nearly all in halides, and a like calculation of neutral oxygen vacancies was 0.8 eV off."}, "notes": ["Charges from +2 to 0 were calculated, in a supercell of 72 atoms whose images lie 9.6 Å apart. There, at one mean-value k-point, away from Γ, VASP relaxed seven defect structures with PBEsol, and then, with r²SCAN, the best at each charge that the defect held. A relaxation stops, often at its first step in the second functional, once it is predicted to gain under 4 meV more in the first or 8 meV in the second, and that gain is counted. One that runs out of steps may have up to 50 meV left. The size correction (after Kumagai and Oba) uses a static permittivity of 9.2 to 10.6 by axis.", "The remaining notes are on the crystal's structure and ground state.", "The gap of an oxide of Zn, Cd, In or tetravalent Sn in r²SCAN is often half the real one."], "caution": "Some of these results are doubtful; see the notes after them.", "values": {"host_band_gap_eV": 2.64, "stable_charges": [2, 0], "further_charges_may_be_stable": true, "transition_levels": [{"charges": "+2/0", "above_valence_band_eV": 1.41, "below_conduction_band_eV": 1.23}], "formation_energy_with_fermi_level_at_valence_band_top_eV": {"+2": -1.59, "+1": -0.08, "0": 1.22}, "formation_energy_with_fermi_level_in_mid_gap_eV": 1.04, "growth_for_these_energies": {"chemical_potentials_from_elements_at_0_K_eV": {"O": -3.27}, "in_equilibrium_with": ["the phases into which the crystal would decompose, in its place", "elemental Zn", "solid ZnO from the Materials Project", "solid ZnGaON from our own calculations", "solid ZnGa₂O₄ from the Materials Project"]}, "capture_of_a_carrier": {"charge_before": 1, "captures": "electron", "zero_phonon_line_eV": 1.33, "relaxation_energy_eV": 0.83, "mean_phonon_energy_meV": 30, "huang_rhys_factor": 27.5, "classical_barrier_to_nonradiative_capture_eV": 0.08, "emission_peak_if_radiative_eV": null, "emission_width_at_300_K_eV": null}}, "structure": {"cell": {"a": 9.607, "b": 5.59, "c": 5.229}, "sites": [["Zn", "8b", 0.1613, 0.1707, 0], ["Ga", "4a", 0, 0.3443, 0.4941], ["O", "8b", 0.1602, 0.1729, 0.6118], ["N", "4a", 0, 0.3433, 0.1331]], "relaxed_in": "r²SCAN", "starting_structure": "a calculated one from the Alexandria database"}, "ground_state": {"method": "r²SCAN", "program": "our DFT code", "energy_above_hull_meV_per_atom": 18, "magnetic_order": "none"}, "notes_on_the_results": {"notes": ["Aligned by the mean electrostatic potential, HSE06's valence-band top lies 0.74 eV below r²SCAN's, and its conduction-band bottom 0.33 eV above r²SCAN's, whose gap is 1.57 eV with the supercell's settings. Unless it is said below, a deep level stays put while those edges move, so its depth changes by that edge's shift.", "The level (+2/0) takes more than one electron at once (negative U), and there the charge +1 lies 0.10 eV higher.", "At a charge of +2, its nearest Ga (at first 1.91 Å away) moves about 0.35 Å outwards, and its 3 nearest Zn (at first 2.02 Å away) move about 0.35 Å outwards. At a charge of 0, its nearest Ga (at first 1.91 Å away) moves about 0.15 Å inwards, and its 3 nearest Zn (at first 2.02 Å away) move about 0.2 Å inwards.", "By these energies the crystal can't form from N₂ and O₂ at 1000 K and 1 bar (−1.03 eV for N and −1.10 eV for O), so, of the growths that its competing phases allow, the one that needs the least of those gases is taken, whether or not it is the best. These energies put the crystal 18 meV per atom above its competing phases of other formulas, which is within the functional's error, so it is taken as level with them, which narrows the chemical potentials' range or fixes them.", "At a charge of +1 the defect can capture an electron from the conduction-band bottom, which frees 1.33 eV. The atoms then move, by 4.4 amu^½ Å in mass-weighted distance, and give 0.83 eV to phonons, so the emission peaks at 0.50 eV. Of that relaxation, 0.20 eV is the correction for the cell's size, mostly for the ions' polarisation beyond it. The motion and its forces are only those within the cell. By the forces that set off that motion, the phonons' mean energy is 30 meV, and so the Huang–Rhys factor is 28. That makes the band 0.37 eV wide at half its height in the cold, and 0.51 eV at 300 K. The two states' parabolas cross 0.08 eV up, which is the classical barrier to capture without light. Any error in HSE06's gap passes into these energies. This capture is at the level (+1/0), 1.30 eV above the valence-band top and 1.33 eV below the conduction-band bottom. That isn't among the levels above, since the state at a charge of +1 misses being stable by 0.10 eV where it comes nearest. In that state, with one unpaired electron and 56% of the atoms' spin on one Ga, three N and three Zn, its nearest Ga (at first 1.91 Å away) moves about 0.05 Å outwards, and its 3 nearest Zn (at first 2.02 Å away) move about 0.1 Å outwards. Stiff modes rule the phonons' mean energy, so the Huang–Rhys factor is a lower bound. By these energies so much of what the capture frees goes to phonons that it would hardly give light, so its peak and width are only for information. In our tests in GaN, this method's emission peaks were 0.15 to 0.9 eV too low.", "No run was made at a negative charge, since the search stops where PBEsol shows no level of the defect's own for more electrons, so such a state isn't ruled out.", "With the Fermi level less than 0.80 eV above the valence-band top its energy is below zero, so it would form until it had pushed the Fermi level back.", "HSE06 often makes so wide a gap too narrow, by a few tenths of an eV or, in the widest, by over 2 eV, so levels may lie further from one edge or both than is given, and one just inside the true gap may be missed. The edges' error also passes into the formation energies of charged states, and of those with a shallow or localised carrier."]}, "run_times": {"this_property": ["Our DFT code, r²SCAN single point (12 atoms, 72 k-points): 18 s on 4 vCPUs (AMD EPYC 7R43).", "Our DFT code, HSE06 single point (12 atoms, 64 k-points): 21 s on 16 vCPUs (AMD EPYC).", "Our DFT code, r²SCAN single point with band energies (12 atoms, 126 k-points, bands at 4 k-points): 10 s on 4 vCPUs (Intel Xeon Platinum 8375C).", "Our DFT code, r²SCAN DFPT Γ-point phonons, permittivity and Born charges with their ground state (12 atoms, 5×5×5 k-mesh, further k-points of its own for the field's response): 4.1 min on 4 vCPUs (Intel Xeon Platinum 8488C).", "pydefect, finite-size charge corrections, 7 runs: 2 to 3 s each on 4 vCPUs (AMD EPYC), summing to 16 s.", "Its runs, timed or not, include those on the perfect crystal, and any on an element, but not those behind its hull of competing phases."]}}